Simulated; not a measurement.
{"formula": "NbV4W5", "space_group": "P4/mmm", "property": "plasma frequency and Fermi velocity", "method": {"name": "r²SCAN", "program": "The DFT code and BoltzTraP2 26.3.1", "known_error": "In our tests on 28 metals, its plasma frequencies missed the measured ones by 13% in the median and were mostly too high, most of all in the magnets Fe and FeSn, at 1.7 and 2.6 times the measured."}, "notes": ["BoltzTraP2 interpolated the bands from 2240 irreducible k-points. The sums over the Fermi surface are at 300 K, without spin–orbit coupling. The plasma frequency is Drude's, unscreened. All electrons are taken to have one mean free path λ, which isn't calculated. Correlations that make electrons heavier are left out."], "values": {"plasma_frequency_eV": 6.9, "rms_fermi_velocity_1e5_m_per_s": 5.79, "resistivity_times_mean_free_path_1e-16_ohm_m2": 6.9, "lowest_plasma_frequency_eV": 5.79, "highest_plasma_frequency_eV": 7.4, "resistivity_times_mean_free_path_along_best_axis_1e-16_ohm_m2": 5.94, "resistivity_times_mean_free_path_along_worst_axis_1e-16_ohm_m2": 10.2}, "structure": {"cell": {"a": 3.102, "c": 15.493}, "sites": [["Nb", "1a", 0, 0, 0], ["V", "2g", 0, 0, 0.2052], ["V", "2g", 0, 0, 0.402], ["W", "1d", 0.5, 0.5, 0.5], ["W", "2h", 0.5, 0.5, 0.1083], ["W", "2h", 0.5, 0.5, 0.3043]], "relaxed_in": "r²SCAN", "starting_structure": "a calculated one from the Alexandria database"}, "ground_state": {"method": "r²SCAN", "program": "dft", "energy_above_hull_meV_per_atom": 43, "magnetic_order": "none"}, "notes_on_the_results": {"notes": ["The plasma frequency is 7.40 eV in the ab plane and 5.79 along c, with a root mean square of 6.90. On their own k-mesh, these sums have 0.81 states per eV and atom at the Fermi level.", "The resistivity times λ is 5.94 × 10⁻¹⁶ Ω m² in the ab plane and 10.2 along c, with a harmonic mean of 6.90."]}, "run_times": {"this_property": ["r²SCAN single point with band energies (10 atoms, 324 k-points, bands at 63 k-points): 16 s on 4 vCPUs (AMD EPYC).", "r²SCAN single point with band energies, 9 runs (10 atoms, 324 k-points): from 11 s (bands at 144 k-points) to 26 s (bands at 1,120 k-points) on 16 vCPUs (AMD EPYC), summing to 2.7 min.", "BoltzTraP2, band interpolation and Boltzmann transport, 5 runs (10 atoms, 15 bands): from 16 s (144 irreducible k-points) to 94 s (2,240 irreducible k-points) on 4 vCPUs (AMD EPYC), summing to 3.0 min.", "Together these used 56 vCPU-minutes."]}}